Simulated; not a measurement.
{"material": "amorphous SiO₂/largely crystalline HfO₂ with an oxide layer of 75% Zr and 25% Ta", "family": "dipole layers between amorphous silica and largely crystalline hafnia", "design": {"dopant": "Zr", "codopant": "Ta", "share": 25}, "added_cations_1e14_per_cm2": {"Ta": 1.81, "Zr": 5.44}, "method": "Learned potentials made this structure. NEP89 quenched the two films, and PET-MAD relaxed them, and then, with every mass set to 25 u, melted the middle of the stack at 5000 K, held it at 3200 K for 4.5 ps, cooled it to 1400 K in 9 ps and then to 100 K, and relaxed it. r²SCAN at 500 eV (PAW, Γ point, dipole correction) then relaxed it for up to 12 steps, towards 0.12 eV/Å. Atoms tagged 0 stayed where the potentials put them, and those tagged 2 moved as one body. The undoped stacks' and crystalline oxides' values were calculated beforehand in the DFT code, with the same PAW files. A threshold shift is the vacuum step of a blank, which is the same stack with a layer of HfO₂, less this stack's.", "check_against_measurements": "This method missed its check: for six elements, differences between mean shifts were 0.32 V off, where 0.25 was allowed and predicting no change gives 0.44. That supports a large change's direction, and not its size. The other quantities are unchecked. No measured shift was compared for Zr.", "limits": "There is no silicon channel, gate metal or fixed charge, and the layer was put at the interface by hand. The potentials have no explicit long-range electrostatics. PET-MAD's energies favour large dipoles more than r²SCAN's do, so it probably exaggerates differences between layers. The slab's free faces can set its gap. The melt's height is fixed by an assumed volume for each oxide, which the added thickness mostly repeats.", "note": "This is one small glass. Its step scatters from glass to glass by 0.6 to 1.2 V, depending on the layer, so only the mean of many is a prediction. A state's shares are as the DFT code divides it among the atoms, and another division would give other shares.", "zero_of_the_shifts": "The blank only adds HfO₂ to HfO₂, which should shift nothing, yet its vacuum step lies 0.26 ± 0.05 V from that of the stack with no layer, for an unknown cause. So the zero of these shifts is unsure by about that much, and those from the blank were mostly more negative than the measured ones. This layer's mean shift is negative from the blank and positive from the stack with no layer, so the calculation doesn't show which way it moves a threshold.", "threshold_shift_of_all_cells_V": {"mean": -0.126, "standard_error": 0.059, "cells": 127, "mean_from_the_stack_with_no_layer": 0.139}, "r2SCAN": {"vacuum_step_hafnia_less_silica_eV": -2.324, "slab_gap_eV": 3.434, "highest_filled_state_shares": {"O": 0.96, "Si": 0.04, "Hf": 0.0, "Zr": 0.0, "Ta": 0.0}, "lowest_empty_state_shares": {"O": 0.35, "Si": 0.01, "Hf": 0.14, "Zr": 0.04, "Ta": 0.46}, "threshold_shift_V": 0.462, "largest_force_left_eV_per_angstrom": 0.091, "dopants": {"Ta": {"effective_coordination_number": 5.21, "oxygen_bond_angstrom": 1.951, "share_of_its_oxygens_on_Si": 0.36, "share_of_its_oxygens_on_Hf": 0.45}, "Zr": {"effective_coordination_number": 5.01, "oxygen_bond_angstrom": 2.059, "share_of_its_oxygens_on_Si": 0.38, "share_of_its_oxygens_on_Hf": 0.42}}, "Si_O_Si_bridges": 43, "oxygens_on_one_Si": 11, "O_O_bonds": 0}, "structure_from_the_learned_potentials": {"cell_angstrom": [10.5, 10.5, 29.0], "elements": "O O O O Si O Si O O O O O Si O O Si Si Si O Si Si O O O Si O Si O O Si O O O Si O O O O O Si Si O O Si O O O O O Si Si O O O O O O Si Si O Si O O O Si Si O O Si O O Si O Hf Hf O O O O O O O O O O O O Hf O O Hf Hf O O O Hf Hf O O Hf O Hf Hf O Hf Hf Hf Hf O O Hf O Hf O O O O O O O O O O Hf O O O O Hf Hf Hf Hf O O O O Hf O Hf O O Hf O O O O O O Zr O Ta O Ta O Zr O O O O O Zr O Zr O Zr O O O Zr", "tags": "0100111100100001010001101111000100100000111011001000101111110001101011012121122222111221122212221112111211211122221211112111212221121222222121111111111111111111111111111", "positions_angstrom": [[7.958, 3.794, 7.471], [6.116, 8.556, 9.877], [5.118, 6.359, 5.171], [9.864, 5.05, 5.92], [2.864, 9.805, 9.323], [0.638, 2.797, 9.418], [1.855, 9.347, 14.832], [6.498, 10.019, 12.01], [9.252, 0.925, 7.623], [0.346, 1.408, 5.49], [6.627, 4.463, 12.162], [6.62, 9.999, 7.485], [1.799, 3.466, 8.434], [5.679, 4.941, 7.26], [5.818, 0.955, 5.312], [8.885, 7.16, 11.626], [1.825, 1.175, 6.167], [6.076, 8.582, 11.483], [1.164, 7.209, 6.378], [4.845, 2.131, 5.863], [5.746, 4.946, 5.627], [6.418, 3.675, 9.548], [6.717, 2.039, 11.564], [1.703, 10.051, 6.173], [0.93, 1.37, 10.11], [4.64, 8.102, 12.143], [9.741, 4.334, 11.996], [8.758, 3.664, 10.88], [5.318, 7.782, 7.501], [0.31, 5.913, 6.952], [3.46, 8.271, 5.826], [2.27, 6.811, 11.95], [8.858, 8.914, 8.652], [5.643, 9.071, 8.434], [2.748, 9.094, 10.75], [2.117, 8.838, 8.251], [7.311, 4.863, 5.162], [4.976, 3.59, 5.111], [1.847, 2.175, 7.455], [2.095, 8.552, 6.653], [9.312, 7.462, 9.242], [9.147, 8.35, 12.765], [7.85, 0.461, 9.912], [9.296, 1.217, 5.993], [0.776, 4.531, 11.525], [2.848, 4.033, 9.547], [4.357, 10.012, 8.752], [9.771, 6.56, 7.978], [8.131, 6.757, 10.125], [6.4, 3.652, 7.944], [5.002, 7.804, 5.901], [8.697, 2.614, 5.417], [10.219, 7.615, 10.604], [8.28, 0.032, 5.444], [10.406, 0.179, 9.765], [8.817, 0.683, 12.457], [2.559, 9.03, 13.413], [9.049, 10.492, 8.933], [7.535, 0.665, 11.499], [4.133, 1.776, 17.525], [6.719, 10.214, 5.848], [3.318, 1.574, 5.589], [5.481, 2.404, 7.373], [0.975, 1.512, 11.701], [9.413, 8.63, 14.321], [8.514, 4.124, 5.975], [2.353, 0.8, 9.566], [6.064, 8.851, 5.223], [7.136, 3.486, 10.989], [6.967, 7.367, 12.123], [1.253, 4.799, 7.685], [2.985, 8.246, 12.066], [6.249, 2.418, 22.065], [0.896, 8.957, 18.879], [7.714, 2.415, 23.458], [1.651, 2.182, 14.177], [7.708, 4.874, 19.402], [0.996, 5.918, 22.069], [0.996, 9.422, 22.065], [0.998, 2.421, 22.075], [8.972, 9.431, 21.868], [3.76, 7.672, 23.824], [8.534, 9.449, 17.84], [9.674, 1.72, 15.387], [5.881, 4.66, 17.477], [6.566, 4.163, 23.887], [3.723, 9.432, 21.869], [9.12, 0.768, 17.018], [4.786, 0.632, 20.28], [3.758, 4.17, 23.835], [5.136, 7.666, 22.359], [7.718, 5.915, 23.457], [6.512, 7.154, 16.961], [1.321, 7.67, 23.877], [8.974, 2.419, 21.876], [5.13, 0.668, 22.357], [8.455, 9.474, 19.912], [10.012, 4.094, 20.168], [7.572, 3.598, 15.718], [10.38, 0.671, 22.36], [2.67, 10.108, 18.533], [9.436, 6.087, 19.406], [4.202, 9.299, 19.602], [6.571, 7.666, 23.883], [6.272, 6.253, 18.79], [6.902, 9.114, 16.771], [7.718, 9.419, 23.454], [4.248, 2.416, 19.562], [1.461, 2.713, 16.764], [4.465, 3.642, 15.559], [2.468, 5.918, 23.454], [6.245, 9.417, 22.069], [2.467, 2.419, 23.463], [9.006, 4.17, 23.831], [4.232, 6.437, 18.136], [1.314, 0.668, 23.886], [1.712, 5.138, 19.119], [6.266, 2.581, 18.859], [10.235, 7.762, 20.302], [7.731, 0.76, 20.059], [9.005, 0.667, 23.832], [0.086, 7.316, 17.96], [4.595, 4.344, 20.154], [3.264, 6.088, 19.817], [6.563, 0.668, 23.883], [0.625, 4.826, 14.851], [3.756, 0.671, 23.831], [1.318, 4.172, 23.889], [10.383, 7.671, 22.355], [8.057, 2.741, 19.813], [0.741, 3.521, 18.58], [10.382, 4.167, 22.363], [10.275, 10.33, 19.855], [8.973, 5.921, 21.872], [9.01, 7.672, 23.825], [3.726, 5.916, 21.871], [2.467, 9.422, 23.453], [3.723, 2.423, 21.877], [5.13, 4.164, 22.362], [5.08, 6.332, 14.447], [6.247, 5.914, 22.072], [4.651, 5.658, 16.221], [5.097, 7.494, 20.24], [9.32, 2.336, 18.27], [9.622, 3.329, 13.316], [7.08, 0.866, 16.647], [5.489, 9.398, 18.133], [0.554, 0.056, 17.348], [2.474, 3.807, 14.721], [2.632, 0.093, 15.588], [2.652, 5.02, 11.26], [2.481, 7.973, 19.772], [2.342, 1.048, 17.208], [1.877, 8.14, 15.872], [9.484, 3.712, 15.432], [3.276, 4.325, 12.885], [4.373, 5.722, 10.919], [0.262, 9.755, 14.385], [2.662, 5.485, 16.109], [9.901, 7.298, 15.074], [6.024, 2.766, 16.744], [10.085, 4.838, 17.335], [0.79, 6.43, 16.208], [7.84, 7.437, 19.44], [5.476, 5.941, 12.561], [2.221, 2.242, 19.164], [9.172, 5.78, 12.441], [8.206, 9.325, 15.153], [10.472, 1.346, 13.353]]}, "structure_after_r2SCAN": {"cell_angstrom": [10.5, 10.5, 29.0], "elements": "O O O O Si O Si O O O O O Si O O Si Si Si O Si Si O O O Si O Si O O Si O O O Si O O O O O Si Si O O Si O O O O O Si Si O O O O O O Si Si O Si O O O Si Si O O Si O O Si O Hf Hf O O O O O O O O O O O O Hf O O Hf Hf O O O Hf Hf O O Hf O Hf Hf O Hf Hf Hf Hf O O Hf O Hf O O O O O O O O O O Hf O O O O Hf Hf Hf Hf O O O O Hf O Hf O O Hf O O O O O O Zr O Ta O Ta O Zr O O O O O Zr O Zr O Zr O O O Zr", "tags": "0100111100100001010001101111000100100000111011001000101111110001101011012121122222111221122212221112111211211122221211112111212221121222222121111111111111111111111111111", "positions_angstrom": [[7.958, 3.794, 7.471], [6.167, 8.581, 9.868], [5.118, 6.359, 5.171], [9.864, 5.05, 5.92], [2.869, 9.802, 9.316], [0.637, 2.794, 9.409], [1.981, 9.28, 14.824], [6.561, 10.01, 12.034], [9.252, 0.925, 7.623], [0.346, 1.408, 5.49], [6.714, 4.471, 12.135], [6.62, 9.999, 7.485], [1.799, 3.466, 8.434], [5.679, 4.941, 7.26], [5.818, 0.955, 5.312], [8.94, 7.13, 11.604], [1.825, 1.175, 6.167], [6.149, 8.58, 11.47], [1.164, 7.209, 6.378], [4.845, 2.131, 5.863], [5.746, 4.946, 5.627], [6.446, 3.636, 9.553], [6.81, 2.044, 11.608], [1.703, 10.051, 6.173], [0.956, 1.36, 10.072], [4.703, 8.08, 12.081], [9.824, 4.311, 11.949], [8.827, 3.65, 10.838], [5.318, 7.782, 7.501], [0.31, 5.913, 6.952], [3.46, 8.271, 5.826], [2.347, 6.784, 11.924], [8.858, 8.914, 8.652], [5.643, 9.071, 8.434], [2.756, 9.121, 10.763], [2.117, 8.838, 8.251], [7.311, 4.863, 5.162], [4.976, 3.59, 5.111], [1.847, 2.175, 7.455], [2.095, 8.552, 6.653], [9.321, 7.462, 9.233], [9.224, 8.318, 12.743], [7.878, 0.467, 9.919], [9.296, 1.217, 5.993], [0.86, 4.512, 11.489], [2.887, 3.995, 9.519], [4.357, 10.012, 8.752], [9.771, 6.56, 7.978], [8.158, 6.739, 10.12], [6.4, 3.652, 7.944], [5.002, 7.804, 5.901], [8.697, 2.614, 5.417], [10.255, 7.601, 10.574], [8.28, 0.032, 5.444], [10.429, 0.168, 9.75], [8.908, 0.64, 12.431], [2.698, 8.948, 13.424], [9.064, 10.49, 8.927], [7.599, 0.655, 11.51], [4.277, 1.674, 17.447], [6.719, 10.214, 5.848], [3.318, 1.574, 5.589], [5.481, 2.404, 7.373], [1.065, 1.496, 11.658], [9.57, 8.575, 14.28], [8.514, 4.124, 5.975], [2.372, 0.803, 9.519], [6.064, 8.851, 5.223], [7.207, 3.474, 10.97], [7.034, 7.368, 12.12], [1.253, 4.799, 7.685], [3.054, 8.221, 12.03], [6.377, 2.284, 21.986], [1.039, 8.836, 18.775], [7.842, 2.282, 23.379], [1.779, 2.111, 14.101], [7.858, 4.745, 19.309], [1.124, 5.784, 21.989], [1.124, 9.289, 21.986], [1.127, 2.287, 21.996], [9.1, 9.297, 21.788], [3.888, 7.538, 23.745], [8.656, 9.337, 17.773], [9.81, 1.675, 15.323], [6.029, 4.549, 17.402], [6.694, 4.03, 23.808], [3.851, 9.298, 21.789], [9.232, 0.645, 16.894], [4.907, 0.505, 20.206], [3.886, 4.036, 23.756], [5.264, 7.532, 22.279], [7.847, 5.781, 23.378], [6.657, 7.052, 16.892], [1.449, 7.537, 23.798], [9.102, 2.285, 21.796], [5.258, 0.534, 22.278], [8.59, 9.353, 19.827], [10.157, 3.969, 20.091], [7.693, 3.496, 15.646], [10.508, 0.537, 22.281], [2.814, 9.993, 18.46], [9.584, 5.971, 19.326], [4.323, 9.172, 19.529], [6.7, 7.532, 23.804], [6.42, 6.129, 18.713], [7.022, 9.017, 16.692], [7.847, 9.286, 23.375], [4.405, 2.284, 19.468], [1.639, 2.645, 16.682], [4.6, 3.574, 15.471], [2.596, 5.784, 23.375], [6.374, 9.284, 21.989], [2.595, 2.286, 23.383], [9.134, 4.036, 23.752], [4.379, 6.298, 18.068], [1.443, 0.534, 23.807], [1.844, 5.022, 19.014], [6.405, 2.45, 18.777], [10.386, 7.632, 20.226], [7.871, 0.638, 19.994], [9.134, 0.534, 23.753], [0.202, 7.189, 17.89], [4.731, 4.214, 20.077], [3.4, 5.952, 19.734], [6.691, 0.534, 23.804], [0.765, 4.756, 14.783], [3.885, 0.537, 23.752], [1.446, 4.038, 23.81], [10.512, 7.537, 22.276], [8.197, 2.611, 19.716], [0.869, 3.403, 18.487], [10.51, 4.034, 22.284], [10.424, 10.185, 19.789], [9.101, 5.787, 21.792], [9.139, 7.538, 23.745], [3.854, 5.782, 21.792], [2.596, 9.289, 23.373], [3.852, 2.289, 21.797], [5.259, 4.031, 22.283], [5.191, 6.331, 14.394], [6.375, 5.78, 21.993], [4.799, 5.57, 16.138], [5.226, 7.358, 20.168], [9.451, 2.202, 18.182], [9.733, 3.282, 13.253], [7.201, 0.759, 16.589], [5.655, 9.268, 18.105], [0.686, -0.017, 17.29], [2.603, 3.728, 14.648], [2.762, 0.038, 15.533], [2.737, 4.999, 11.216], [2.615, 7.835, 19.672], [2.463, 0.965, 17.162], [1.983, 8.102, 15.901], [9.594, 3.661, 15.352], [3.418, 4.313, 12.826], [4.441, 5.716, 10.835], [0.408, 9.692, 14.336], [2.812, 5.436, 16.016], [10.05, 7.232, 15.015], [6.145, 2.668, 16.651], [10.225, 4.718, 17.249], [0.936, 6.336, 16.137], [7.987, 7.309, 19.368], [5.527, 5.921, 12.495], [2.348, 2.115, 19.075], [9.245, 5.748, 12.414], [8.416, 9.323, 15.147], [10.581, 1.286, 13.302]]}, "run_times": ["melt and quench of 2 cells with the learned potential PET-MAD, 64 runs (169 atoms): 3,575 to 5,745 s each on 4 vCPUs (AMD EPYC).", "r²SCAN relaxation, 128 runs (169 atoms): 101 to 1,097 s each on 16 vCPUs (AMD EPYC, Intel Xeon).", "HSE06 single point, 4 runs (169 atoms): 649 to 826 s each on 16 vCPUs (AMD EPYC, Intel Xeon)."]}